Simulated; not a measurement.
{"formula": "Sc4ZnGa3", "space_group": "Pmm2", "property": "Bader charges", "method": {"name": "r²SCAN, with Bader's analysis of the density", "program": "our DFT code", "known_error": "In our tests on over 100 crystals, our DFT code's and VASP's mean charges of an element differed by 0.01 e in the median, and by about 0.3 e at most, in perchlorates, where our DFT code's match a calculation with all the electrons."}, "notes": ["Sites are numbered by element in the order of the structure's list, and are given only where an element's atoms differ by 0.05 e or more.", "A Bader charge is not an oxidation state: in a salt it's usually smaller, and in an alloy it also counts how the atoms share the space.", "Our own script averages the atoms' charges, and gives any maximum of the density on a bond between two like atoms of a non-metal or metalloid to those atoms.", "Electrons between the atoms, as in an electride, count as an atom's unless the density has a maximum there."], "caution": "The crystal's structure or ground state is in some doubt; see the notes after the results.", "values": {"mean_charges_e": {"Sc": 1.44, "Zn": -1.36, "Ga": -1.47}, "charges_of_unlike_sites_e": {"Ga1": -1.56, "Ga2": -1.42, "Ga3": -1.42}, "mean_basin_volumes_Å3": {"Sc": 12.9, "Zn": 24.8, "Ga": 26.3}}, "structure": {"cell": {"a": 3.575, "b": 4.111, "c": 10.563}, "sites": [["Sc", "1a", 0, 0, 0], ["Sc", "1b", 0, 0.5, 0.3025], ["Sc", "1c", 0.5, 0, 0.5019], ["Sc", "1d", 0.5, 0.5, 0.8005], ["Zn", "1a", 0, 0, 0.7249], ["Ga", "1b", 0, 0.5, 0.5766], ["Ga", "1c", 0.5, 0, 0.2273], ["Ga", "1d", 0.5, 0.5, 0.0759]], "relaxed_in": "r²SCAN", "starting_structure": "a calculated one from the Alexandria database"}, "ground_state": {"method": "r²SCAN", "program": "our DFT code", "energy_above_hull_meV_per_atom": 44, "magnetic_order": "ferromagnetic", "kind_of_order_is_decided_in_this_method": false}, "notes_on_the_results": {"notes": ["The remaining notes are on the crystal's structure and ground state.", "Another structure of this formula, one from Alexandria in space group R-3m, lies 13 meV per atom below the crystal.", "The magnetic order is undecided, since the lowest states are too close to rank with confidence. DFT often gives a metal weak moments that the real one lacks, so this one's may not be real."]}, "run_times": {"this_property": ["Our DFT code, r²SCAN single point with Bader charges (8 atoms, 560 k-points, spin-polarised): 40 s on 16 vCPUs (AMD EPYC)."]}}